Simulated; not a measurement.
{"formula": "ScB2", "space_group": "P6/mmm", "property": "the elastic constants, and the bulk, shear and Young's moduli", "method": {"name": "small strains, starting from the crystal as relaxed in r²SCAN", "program": "VASP 6.6.1", "run_in": "r²SCAN", "as_run": ["VASP strained the relaxed crystal, in r²SCAN."], "in_general": "The cell is strained slightly along each independent direction, its atoms are relaxed, and the elastic constants are read from the stresses, in the ground state's own method and magnetic order. The moduli are Hill's means for a dense polycrystal at 0 K. They say how a perfect crystal gives at first, and nothing of when it yields or breaks. Our DFT code, VASP or ABINIT gives the forces and stresses, and our own scripts fit the constants to them. Outside our DFT code they also relax the atoms, and they correct VASP's stress for its cutoff."}, "notes": ["VASP strained the relaxed crystal, in r²SCAN."], "structure": {"cell": {"a": 3.143, "c": 3.524}, "sites": [["Sc", "1a", 0, 0, 0], ["B", "2d", "1/3", "2/3", 0.5]], "relaxed_in": "r²SCAN", "starting_structure": "a measured one from the Crystallography Open Database"}, "values": {"bulk_modulus_in_GPa": 196, "shear_modulus_in_GPa": 204, "Young's_modulus_in_GPa": 454}, "notes_on_the_results": {"notes": ["Elastic constants in GPa (atoms relaxed under strains of about 2%, x along a and y in the plane of a and b): C₁₁ = 512, C₁₂ = 46.5, C₁₃ = 64.2, C₃₃ = 398, C₄₄ = 189.", "A polycrystal, by Hill's mean: bulk modulus 196 GPa, shear modulus 204 GPa, Young's modulus 454 GPa, Poisson's ratio 0.11."]}, "run_times": {"this_calculation": ["The learned potential PET-OMat, finite-difference Hessian to precondition DFT's relaxation, 4 runs (3 atoms): 1 to 11 s each on 4 vCPUs (AMD EPYC), summing to 24 s.", "VASP, r²SCAN relaxation in a fixed cell for the elastic constants, 4 runs (3 atoms, 11,109 k-points): from 45 s (1 step) to 8.0 min (2 steps) on 16 vCPUs, summing to 16 min.", "Together these used 4.4 vCPU-hours."]}}